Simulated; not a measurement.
{"formula": "Tl3MgCd2F9", "space_group": "P-3m1", "property": "electric field gradients and quadrupole couplings", "method": {"name": "r²SCAN", "program": "dft", "known_error": "In our tests on 74 crystals, 83 quadrupole couplings of various elements lay typically 10% from the measured ones, and within 25% four times in five, though small ones can be far off."}, "notes": ["The gradients are for atoms at rest. Vzz is the tensor's principal value of largest size. A coupling is the size of eQVzz/h, for the isotope's tabulated quadrupole moment Q (Stone, IAEA, INDC(NDS)-0833, 2021). A site's number counts its element's sites in the structure's order.", "Spin–orbit coupling is left out, which can move the gradients at and beside Tl. In our tests it moved some heavy elements' by next to nothing, and Bi's in Bi₂Se₃ by over half.", "We haven't compared a gradient at Tl1 and Tl2 with measurement, so the known error doesn't cover it.", "The remaining notes are on the crystal's structure and ground state.", "Without spin–orbit coupling, the gap in r²SCAN of a halide of Tl or Pb is typically about 10% too narrow.", "With spin–orbit coupling a gap in r²SCAN is usually too narrow, so it needn't be nearer the real one than the gap without."], "structure": {"cell": {"a": 6.057, "c": 7.425}, "sites": [["Tl", "1a", 0, 0, 0], ["Tl", "2d", "1/3", "2/3", 0.3269], ["Mg", "1b", 0, 0, 0.5], ["Cd", "2d", "1/3", "2/3", 0.8164], ["F", "3e", 0.5, 0, 0], ["F", "6i", 0.1558, 0.8442, 0.6542]], "relaxed_in": "r²SCAN", "starting_structure": "a calculated one from the Alexandria database"}, "values": {"sites": {"Tl1": {"Vzz_1e21_V_per_m2": -0.58, "asymmetry": 0.0}, "Tl2": {"Vzz_1e21_V_per_m2": 0.186, "asymmetry": 0.0}, "Mg": {"Vzz_1e21_V_per_m2": 0.082, "asymmetry": 0.0, "Vzz_axis": "along c", "isotope": "25Mg", "quadrupole_coupling_size_MHz": 0.395, "highest_NQR_line_MHz": 0.118}, "Cd": {"Vzz_1e21_V_per_m2": -0.24, "asymmetry": 0.0}, "F1": {"Vzz_1e21_V_per_m2": 7.18, "asymmetry": 0.02}, "F2": {"Vzz_1e21_V_per_m2": 5.82, "asymmetry": 0.02}}}, "ground_state": {"method": "r²SCAN", "program": "dft", "energy_above_hull_meV_per_atom": 0, "magnetic_order": "none"}, "run_times": {"this_property": ["r²SCAN single point with electric field gradients (15 atoms, 144 k-points): 14 s on 4 vCPUs (Intel Xeon)."]}}